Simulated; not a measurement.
{"formula": "Mg2Ta2O7", "space_group": "P-1", "property": "Seebeck coefficient against doping and temperature", "of": {"carriers": "electrons"}, "method": {"name": "Boltzmann equation at a constant relaxation time, on r²SCAN's bands with spin–orbit coupling", "program": "The DFT code and BoltzTraP2 26.3.1", "known_error": "In our only tests with gaps over 1 eV in r²SCAN, on three oxides and TiCoSb, whose gaps reach 2.2 eV, it fell short of all 14 measured coefficients, typically by a third."}, "notes": ["BoltzTraP2 interpolated the bands from 343 k-points that symmetry leaves distinct, and misses further points near the edges by about 1 meV.", "Each mass is that of one parabolic band with as many electrons and the same conductivity or Seebeck coefficient.", "The values without an axis are for grains of all orientations side by side. In so low a symmetry the axes are the conductivity's principal ones, which are found anew at each doping and temperature.", "While one sign of carrier conducts, the coefficient depends on how the relaxation time changes with energy, and not on its length. The second set of values has scattering in proportion to the density of states, which in doped crystals missed measurements by more, nearly always falling short, and sometimes had the wrong sign.", "Doping only moves the Fermi level in the static crystal's bands, which is crude at 10²¹ per cm³. Phonon drag and polarons are left out, and whether the crystal can be so doped or so heated isn't calculated.", "The remaining notes are on the crystal's structure and ground state.", "In a wide-gap oxide of Ti, V, Nb, Ta, Mo or W, the gap in r²SCAN is typically 0 to 15% below the measured edge of absorption, by our tests."], "caution": "Some of these results are doubtful; see the notes after them.", "values": {"net_doping_per_cm3": [1e+18, 1e+19, 1e+20, 1e+21], "seebeck_coefficient_microvolt_per_K": {"300 K": [-615, -418, -235, -106], "600 K": [-737, -539, -343, -163], "900 K": [-781, -583, -385, -191]}, "seebeck_coefficient_with_scattering_by_density_of_states_microvolt_per_K": {"300 K": [-523, -326, -142, -29], "600 K": [-638, -440, -246, -79], "900 K": [-703, -505, -308, -122]}, "seebeck_coefficient_by_axis_microvolt_per_K": {"best conducting": {"300 K": [-622, -426, -243, -115], "600 K": [-747, -549, -354, -172], "900 K": [-789, -591, -393, -198]}, "second": {"300 K": [-611, -414, -230, -94], "600 K": [-721, -523, -327, -143], "900 K": [-763, -565, -367, -172]}, "third": {"300 K": [-575, -378, -190, -63], "600 K": [-696, -498, -304, -141], "900 K": [-761, -563, -366, -181]}}, "conductivity_over_relaxation_time_1e18_per_ohm_m_s": {"300 K": [0.015, 0.15, 1.4, 11], "600 K": [0.011, 0.11, 1.0, 8.9], "900 K": [0.0077, 0.077, 0.76, 6.7]}, "conductivity_over_relaxation_time_by_axis_1e18_per_ohm_m_s": {"best conducting": {"300 K": [0.027, 0.27, 2.7, 23], "600 K": [0.021, 0.21, 2.1, 19], "900 K": [0.016, 0.16, 1.6, 14]}, "second": {"300 K": [0.013, 0.13, 1.2, 9.4], "600 K": [0.0084, 0.084, 0.82, 6.6], "900 K": [0.0056, 0.056, 0.55, 4.7]}, "third": {"300 K": [0.0043, 0.043, 0.38, 1.8], "600 K": [0.0021, 0.021, 0.2, 1.4], "900 K": [0.0013, 0.013, 0.13, 1.1]}}, "fermi_level_above_the_conduction_band_bottom_eV": {"300 K": [-0.12, -0.05, 0.01, 0.11], "600 K": [-0.31, -0.19, -0.07, 0.07], "900 K": [-0.53, -0.35, -0.17, 0.02]}, "conductivity_mass_in_electron_masses": {"300 K": [1.9, 1.9, 2.0, 2.5], "600 K": [2.7, 2.7, 2.7, 3.2], "900 K": [3.7, 3.7, 3.7, 4.2]}, "seebeck_mass_in_electron_masses": {"300 K": [2.6, 2.6, 2.8, 3.9], "600 K": [3.3, 3.3, 3.3, 3.5], "900 K": [3.1, 3.1, 3.1, 3.0]}, "highest_power_factor_over_relaxation_time_1e10_W_per_m_K2_s": {"300 K": 13, "600 K": 24, "900 K": 24}, "doping_at_that_power_factor_per_cm3": {"300 K": 8e+20, "600 K": 9e+20, "900 K": 1e+21}, "seebeck_coefficient_at_that_power_factor_microvolt_per_K": {"300 K": -116, "600 K": -172, "900 K": -191}, "gap_of_these_bands_eV": 4.47}, "structure": {"cell": {"a": 5.26, "b": 5.095, "c": 5.429, "alpha": 102.3, "beta": 101.92, "gamma": 92.88}, "sites": [["Mg", "2i", 0.034, 0.3414, 0.252], ["Ta", "2i", 0.4194, 0.2073, 0.8087], ["O", "1f", 0.5, 0, 0.5], ["O", "2i", 0.1254, 0.3201, 0.6163], ["O", "2i", 0.2594, 0.9268, 0.9398], ["O", "2i", 0.3279, 0.4743, 0.1276]], "relaxed_in": "r²SCAN", "starting_structure": "a guess, made by putting other elements into another crystal's structure, and relaxing or resizing it with learned potentials"}, "ground_state": {"method": "r²SCAN", "program": "dft", "energy_above_hull_meV_per_atom": 41, "magnetic_order": "none"}, "notes_on_the_results": {"notes": ["The bands have a gap of 4.47 eV, against a gap of 4.48 eV without spin–orbit coupling.", "Within 0.3 eV of their bottom, the conduction bands have minima at the zone-boundary point k = (0, 0.5, −0.5) (one valley), at the zone-boundary point k = (0.5, 0, −0.5) (one valley, 0.08 eV higher) and at the zone-boundary point k = (0.5, −0.5, 0) (one valley, 0.18 eV higher). Here k is in the reciprocal axes of the conventional cell. Valleys with a barrier of under 15 meV between them count as one.", "The highest power factor is sought among the dopings of 10¹⁷ to 10²¹ per cm³ that give the coefficient the carriers' own sign, and leave the Fermi level within 0.5 eV of the gap. At 900 K it is still rising at one of those limits.", "The remaining notes are on the crystal's structure and ground state.", "The crystal's relaxation began in space group P-1 with 22 atoms in the primitive cell, and ended within 0.03 Å of a smaller cell in that group."]}, "run_times": {"this_property": ["r²SCAN+SOC single point with band energies, 2 runs (11 atoms, 75 k-points): 17 s (bands at 141 k-points) and 31 s (bands at 242 k-points) on 16 vCPUs (AMD EPYC).", "BoltzTraP2, band interpolation and Boltzmann transport (11 atoms, 10 bands, 343 irreducible k-points): 5 s on 4 vCPUs (AMD EPYC).", "BoltzTraP2, band interpolation and search for valleys (11 atoms, 10 bands, 343 irreducible k-points): 2 s on 4 vCPUs (AMD EPYC).", "Together these used 13 vCPU-minutes."]}}